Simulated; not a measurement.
{"material": "amorphous Hf₆₆Ta₁₇Zr₁₇ oxide", "nominal_atomic_percent": {"Hf": 21.39, "O": 67.59, "Ta": 5.51, "Zr": 5.51}, "how_its_cells_were_made": "The learned potential PET-MAD-S 1.6 cooled 6 melts of about 100 atoms (starting temperature 4100 to 4500 K) at 90 to 290 K/ps, with its pressure corrected to DFT's, to 45% of their starting temperature, and then to 300 K in a few ps. VASP, in r²SCAN+rVV10 without spin, then relaxed each glass's atoms and volume at 0 K. Springs kept the hot anions from pairing. So fast a quench leaves more disorder than a real glass has, and the composition may really crystallise or unmix.", "cells": 6, "density": {"method": "The volume that VASP's r²SCAN+rVV10 gave after the learned potential's quench.", "known_error": "It was 4% from the measured density (root mean square) in 45 oxide glasses and dense films.", "g_per_cm3": 8.43}, "thermal_conductivity": {"method": "Calculated by the harmonic theory of Allen and Feldman, in r²SCAN+rVV10 without spin, by our plane-wave PAW DFT code. That relaxed each cell's atoms again at its volume, to 0.003 eV/Å, and found its force constants by perturbation theory, at 500 eV and Γ. They were interpolated to 4×4×4 wavevectors, with the long-ranged forces of the Born charges. A mode's diffusivity sums its couplings to the others by the heat flux, and we gave that sum's delta function a Gaussian's standard deviation of 1.1 to 1.2 meV, which is four spacings of the lower half of the modes. The modes have Bose–Einstein statistics, and the structure is frozen at every temperature. Anharmonicity, the long free paths of sound waves, any electrons' heat and a film's interfaces are left out.", "known_error": "It usually reads low, and it failed its check on films. For about 55 bulk oxide glasses at room temperature, it gave a median 0.8 of the measured value, and 0.65 to 1.1 for eight in ten. About a quarter of those were measured as diffusivities, which we multiplied by our own heat capacities. For 19 oxide and nitride films the median was 0.8 too, but that range was 0.5 to 1.6, and it predicted the changes between one laboratory's films no better than assuming none. In–Zn and In–Ga–Zn oxides read 0.45 to 0.75, and no oxide of Hf or Zr could be checked. Other temperatures are nearly unchecked, and the cold values can be much lower still, as Si₃N₄'s was at 100 K.", "numerical_tests": "In tests on three to fourteen oxide cells each, other k-points, a higher cutoff or HSE06 moved the value at 300 K by under 2%. Twice the atoms moved Al₂O₃'s by 2%, and SiO₂'s by −1 ± 8%. VASP's force constants, with our own sum, agreed within 3% in two cells.", "cautions": ["Some of these results are doubtful; see the notes after them."], "at_300_k_w_per_m_k": 0.824, "its_standard_error_over_the_cells": 0.02, "by_cell_at_300_k_w_per_m_k": {"1": 0.744, "2": 0.841, "3": 0.875, "4": 0.877, "5": 0.795, "6": 0.81}, "thermal_diffusivity_at_300_k_mm2_per_s": 0.333, "by_temperature_w_per_m_k": {"100 K": 0.403, "150 K": 0.557, "200 K": 0.674, "250 K": 0.761, "300 K": 0.824, "400 K": 0.903, "500 K": 0.948, "600 K": 0.975}, "notes_on_the_results": {"cautions": ["In cells 4 and 5, some interpolated modes away from Γ are imaginary, and are left out."]}}, "minimum_thermal_conductivity": {"method": "Cahill and Pohl's formula, for comparison, with the speeds of sound from Voigt's averages of VASP's r²SCAN+rVV10 elastic constants. For those a learned potential proposed how the ions follow a strain.", "known_error": "For about 75 oxides and nitrides, the value at 300 K was a median 1.0 times the measured one, and 0.7 to 1.6 for eight in ten. Such cells' Young's moduli average about a fifth under the measured ones, so the speeds are probably a tenth low.", "longitudinal_and_transverse_speeds_km_per_s": [4.66, 2.41], "at_300_k_w_per_m_k": 0.88, "at_high_temperature_w_per_m_k": 0.97}, "thermodynamics": {"method": "Our harmonic sums over the same r²SCAN+rVV10 modes of our DFT code, at constant volume.", "known_error": "They weren't checked against measurements. They leave out anharmonicity, expansion, the glass transition and the configurational entropy.", "heat_capacity_j_per_g_k": {"100 K": 0.123, "150 K": 0.184, "200 K": 0.231, "250 K": 0.267, "300 K": 0.293, "400 K": 0.327, "500 K": 0.346, "600 K": 0.358}, "vibrational_entropy_at_300_k_j_per_k_and_mole_of_atoms": 20.1, "zero_point_energy_mev_per_atom": 68.5}, "vibrations": {"method": "Our sums over the same harmonic r²SCAN+rVV10 modes and Allen–Feldman diffusivities of our DFT code, with the cells pooled. A participation ratio is 1 where all atoms share a mode's energy equally.", "known_error": "They weren't checked against measurements. In four cells of various glasses, VASP's wavenumbers agreed within about 5 cm⁻¹ (root mean square). So small a cell describes the lowest band poorly, and overstates a localised mode's participation ratio.", "columns": ["per cent of the modes", "their mean diffusivity in mm²/s", "per cent of the conductivity at 300 K", "their mean participation ratio at Γ", "per cent of the infrared intensity at Γ, by the Born charges of every cell"], "by_wavenumber_per_cm": {"0 to 50": [1.9, 0.787, 6.0, 0.21, 0.1], "50 to 100": [7.9, 0.472, 14.8, 0.24, 0.7], "100 to 150": [9.8, 0.383, 14.5, 0.27, 1.5], "150 to 200": [8.9, 0.333, 11.2, 0.34, 2.9], "200 to 250": [8.4, 0.277, 8.4, 0.37, 5.3], "250 to 300": [7.5, 0.259, 6.7, 0.36, 10.4], "300 to 350": [6.7, 0.295, 6.5, 0.35, 14.4], "350 to 400": [6.8, 0.298, 6.2, 0.34, 13.4], "400 to 450": [6.9, 0.304, 6.0, 0.33, 10.8], "450 to 500": [6.8, 0.29, 5.2, 0.3, 9.1], "500 to 550": [6.1, 0.27, 4.0, 0.29, 8.4], "550 to 600": [5.2, 0.28, 3.2, 0.27, 6.8], "600 to 650": [4.2, 0.294, 2.4, 0.26, 4.9], "650 to 700": [3.5, 0.319, 2.0, 0.25, 2.9], "700 to 750": [3.0, 0.303, 1.5, 0.24, 2.4], "750 to 800": [2.7, 0.245, 0.9, 0.19, 2.3], "800 to 850": [1.9, 0.18, 0.4, 0.11, 2.1], "850 to 900": [1.1, 0.086, 0.1, 0.06, 0.6], "900 to 950": [0.6, 0.063, 0.0, 0.04, 0.8], "950 to 1000": [0.1, 0.012, 0.0, 0.04, 0.0]}}, "dielectric_response": {"method": "Perturbation theory in r²SCAN+rVV10 by our DFT code, on a shifted 2×2×2 mesh, with the ions' part from the harmonic modes at Γ. One soft mode can dominate that part in a cell, so these are medians over every cell.", "known_error": "These weren't themselves checked against measurements. In 356 oxide cells both constants were a median 2% above those of a method in VASP, whose static constant erred by about 25% against measured oxides. That one was 1.6 to 1.8 times too high for five of nine films with much La or Zr, and only 0.4 to 0.6 of the four highest measured constants, those of Nb₂O₅, SrTa₂O₆, LaLuO₃ and a bismuth borate.", "electronic_dielectric_constant": 4.42, "static_dielectric_constant": 19.7, "mean_born_charges_e": {"Hf": 5.06, "O": -2.49, "Ta": 5.8, "Zr": 5.16}}, "notes_on_the_results": {"remarks": ["1 of the 6 melts showed Bragg peaks at first, and ended amorphous only when cooled again, faster."]}, "run_times": ["r²SCAN+rVV10 relaxation, perturbation theory with a field and Allen–Feldman sums in our DFT code, 6 runs (98 to 102 atoms): 541 to 948 s each on 16 vCPUs (AMD EPYC)."]}